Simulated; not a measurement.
{"formula": "ZnTe", "space_group": "P4_2/mnm", "property": "lattice thermal conductivity", "of": {"temperature_K": 600}, "method": {"name": "the phonons' Boltzmann equation by relaxation times, with three-phonon and isotope scattering, and wave-like tunnelling between branches, on forces from r²SCAN+rVV10", "program": "The DFT code and phono3py 4.13, with our own scripts for the force constants", "known_error": "In our tests near 300 K, some in PBEsol, crystals that were too anharmonic for this method or had imaginary modes came out at 0.3 to 4 times the measured value."}, "notes": ["The values leave out spin–orbit coupling.", "The remaining notes are on the crystal's structure and ground state.", "The gap in r²SCAN+rVV10 is typically 20 to 30% too narrow, by our tests.", "With spin–orbit coupling a gap in r²SCAN+rVV10 is usually too narrow, so it needn't be nearer the real one than the gap without."], "caution": "Some of these results are doubtful; see the notes after them.", "values": {"conductivity_W_per_m_K": null}, "structure": {"cell": {"a": 7.39, "c": 4.333}, "sites": [["Zn", "4f", 0.1718, 0.1718, 0], ["Te", "4g", 0.1888, 0.8112, 0]], "relaxed_in": "r²SCAN+rVV10", "starting_structure": "a calculated one from the Alexandria database"}, "ground_state": {"method": "r²SCAN+rVV10", "program": "dft", "energy_above_hull_meV_per_atom": 67, "magnetic_order": "none"}, "notes_on_the_results": {"notes": ["The conductivity isn't settled, since the fitted force constants give imaginary phonons, among them one of 6i cm⁻¹ at Γ, moving the atoms mostly perpendicular to c, with 68% of its kinetic energy on Te and 32% on Zn, which may be the fit's error or a real instability.", "With the imaginary modes simply left out, phono3py gives 3.0 W/(m K) at 600 K, as a mean over directions, with principal values from 2.6 to 3.9. That is by relaxation times and tunnelling, and without four-phonon scattering. It may be far off, and counts as no value. In our test in DFT, five real crystals with modes of up to 110i cm⁻¹ came out at 0.3 to 1.9 times their measured conductivities.", "Its harmonic spectrum, by frozen waves, leaves it unsettled whether any mode is imaginary. The lowest came out at 7i cm⁻¹ at Γ.", "The remaining notes are on the crystal's structure and ground state.", "The crystal lies 67 meV per atom above another structure of this formula, a measured one (COD 1540181) in space group F-43m."]}, "run_times": {"this_property": ["Drawing of randomly displaced supercells: 1 s on 4 vCPUs (AMD EPYC).", "r²SCAN+rVV10 single point, 82 runs: from 6 s (24 atoms, 12 k-points) to 30 s (40 atoms, 12 k-points) on 16 vCPUs, summing to 18 min.", "r²SCAN+rVV10 single point, 12 runs (24 atoms): from 21 s to 26 s (both of those: 8 k-points) on 4 vCPUs (Intel Xeon), summing to 5.0 min.", "r²SCAN DFPT permittivity and Born charges with their ground state (8 atoms, 72 k-points, 360-point k-mesh for the density and further k-points of its own for the field's response): 49 s on 16 vCPUs (Intel Xeon).", "phono3py, harmonic phonons, after a fit of force constants to given forces (8 atoms, 1,377 q-points): 7 s on 16 vCPUs (AMD EPYC).", "phono3py, phonon Boltzmann transport by relaxation times with three-phonon scattering, after a fit of force constants to given forces (8 atoms, 1,377 q-points): 52 s on 16 vCPUs (AMD EPYC).", "Together these used 5.7 vCPU-hours."]}}